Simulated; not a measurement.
{"formula": "AgCu2Se3", "space_group": "Cc", "property": "Bader charges", "method": {"name": "r²SCAN, with Bader's analysis of the density", "program": "our DFT code", "known_error": "In our tests on over 100 crystals, our DFT code's and VASP's mean charges of an element differed by 0.01 e in the median, and by about 0.3 e at most, in perchlorates, where our DFT code's match a calculation with all the electrons."}, "notes": ["A Bader charge is not an oxidation state: in a salt it's usually smaller, and in an alloy it also counts how the atoms share the space.", "Our own script averages the atoms' charges, and gives any maximum of the density on a bond between two like atoms of a non-metal or metalloid to those atoms.", "Electrons between the atoms, as in an electride, count as an atom's unless the density has a maximum there."], "structure": {"cell": {"a": 6.844, "b": 12.017, "c": 6.747, "beta": 109.38}, "sites": [["Ag", "4a", 0, 0.0822, 0], ["Cu", "4a", 0.0048, 0.2525, 0.524], ["Cu", "4a", 0.0058, 0.4176, 0.0203], ["Se", "4a", 0.0998, 0.4173, 0.3883], ["Se", "4a", 0.1419, 0.2646, 0.8909], ["Se", "4a", 0.1448, 0.1001, 0.4042]], "relaxed_in": "r²SCAN", "starting_structure": "a calculated one from the Alexandria database"}, "values": {"mean_charges_e": {"Ag": 0.37, "Cu": 0.5, "Se": -0.46}, "mean_basin_volumes_Å3": {"Ag": 21.7, "Cu": 14.2, "Se": 26.9}}, "ground_state": {"method": "r²SCAN", "program": "our DFT code", "energy_above_hull_meV_per_atom": 65, "magnetic_order": "none"}, "run_times": {"this_property": ["Our DFT code, r²SCAN single point with Bader charges (12 atoms, 360 k-points): 56 s on 16 vCPUs (Intel Xeon)."]}}